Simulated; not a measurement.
{"film": "amorphous GeO₂", "guest": "V", "method": "Plane-wave PAW DFT in our DFT code, at Γ, in fixed periodic cells with one added atom of the guest. Many starts were proposed by a learned potential, and r²SCAN found every structure here, with a cutoff of 330 eV, coarse grids and a held total spin. Energies are single points at those structures, with a free spin and the program's search for lower electronic states, in r²SCAN, r²SCAN+rVV10 and PBEsol at 570 eV, and in HSE06 and DD-PBE0 at 510 eV. (The cutoffs are smooth, and the program's warnings quote their upper ends, 10% higher.) Another method may prefer another site, spin or path than r²SCAN's. DD-PBE0 is PBE0 with 1/ε∞ of exact exchange, here 0.4. A full shell with a wide gap was tested for a magnetic state only in r²SCAN. There is no spin–orbit coupling, and no thermal or zero-point term. A cell's highest filled and lowest empty Kohn–Sham levels are given where they lie at the guest, shifted for its images, which can put them outside the gap.", "cells": "The film is modelled by 6 periodic cells, with no surface, which were chosen from 11 for a low energy and a wide gap. First the learned potential PET-MAD-S 1.6 quenched them from the melt at a median rate of about 60 K/ps, with springs to keep hot anions from pairing. r²SCAN, in an earlier build of our DFT code, then aged each by keeping whichever of over 100 local disturbances lowered it, and r²SCAN+rVV10 relaxed it to zero stress. This record uses 2 of them.", "check_against_measurements": "We found no measured energy of solution or charge level to check these against. Ten ions' bonds in silica, two silicate glasses and As₂Se₃ were a mean of 3.7% from those in X-ray absorption, and mostly too long, which missed our mark of 3%. The measured ions have compensating charges nearby, which these lack, and six are in a glass of another composition.", "known_errors": "Cells scatter by a median 0.14 eV, and in 10 trials another seed's first search moved the stablest energy by a mean of 0.15 eV (each about 6% of a typical one), and at worst by 0.65 eV. In cells four times as large, 9 energies at charge +1 moved by a mean of 0.02 eV (about 1%), 16 at +2 by 0.10 eV (2%), and 10 at higher charges by 0.25 eV (5%), and at worst by 0.53 eV. About a tenth of charged sites have a potential that is centred away from the guest, and can be further off. VASP's r²SCAN, at the same structures, differed from 21 energies of solution by a mean of 0.04 eV (1.5%). A search twice as hard found a site over 0.1 eV lower for 16 of 81 charges, and ended that much higher for 3. Real films have rarer and deeper sites, and other defects, than a few small cells do, and their density may differ.", "film_alone": {"atoms_in_a_cell": {"Ge": 36, "O": 72}, "density_g_per_cm3": 3.45, "r²SCAN_permittivity_at_Γ_as_a_median_of_three_cells": {"static": 5.12, "optical": 2.5}, "gap_at_Γ_eV": {"r²SCAN": 4.08, "r²SCAN+rVV10": 4.04, "PBEsol": 3.39, "HSE06": 5.33, "DD-PBE0": 7.73}}, "definitions": "An energy of solution is that of moving one atom from its own crystal (bcc V, relaxed in each semilocal method on a dense mesh), or from the vacuum, to the lowest site found in a cell. Any electrons go to or from the middle of that method's gap. A real contact sets another Fermi level, and each eV higher adds the charge × 1 eV, so a negative energy needn't mean that the metal dissolves. A charge is the whole cell's, and needn't be the guest's oxidation state. Its images are corrected by Kumagai and Oba's scheme. Charges from 0 to +3 were tried. A learned potential relaxed over 100 starts in a cell, in its voids and its bonds, and at each charge r²SCAN relaxed the lowest few and some others. The guest replaces no atom, so a slow reaction with the film could end lower. A charge has values only if r²SCAN leaves no loose electron, hole or spin in the film in at least half of the cells, though the film's own bonds may take up or give a pair of electrons. A level under 0 or over the gap lies in a band. Two of the film's atoms count as bonded up to 0.33 Å over their covalent radii's sum, unless both are Si, Ge, B or P and they share two or more N, O or C neighbours. A bond is listed as broken or made only if their distance also changes by over 0.5 Å, and a metal's contacts with metals, Si or Ge aren't listed.", "stablest_charge_at_mid-gap": {"r²SCAN": "+1", "r²SCAN+rVV10": "+1", "PBEsol": "+2", "HSE06": "+1", "DD-PBE0": "+1"}, "its_mean_energy_of_solution_eV": {"from_its_crystal": {"r²SCAN": -2.71, "r²SCAN+rVV10": -2.74, "PBEsol": -2.31}, "from_the_free_atom": {"r²SCAN": -7.36, "r²SCAN+rVV10": -7.66, "PBEsol": -8.29, "HSE06": -7.08, "DD-PBE0": -7.06}}, "references'_moments_μB": {"the_free_atom": 5.0}, "mean_charge_levels_over_the_valence_edge_eV": {"r²SCAN": {"+2/+1": 1.85, "+1/0": 3.11}, "r²SCAN+rVV10": {"+3/+2": 1.09, "+2/+1": 1.88, "+1/0": 3.08}, "PBEsol": {"+3/+2": 0.73, "+2/+1": 2.1, "+1/0": 2.74}, "HSE06": {"+3/+2": 1.88, "+2/+1": 2.36, "+1/0": 4.23}, "DD-PBE0": {"+3/+1": 3.3, "+1/0": 5.81}}, "methods_agree_on": {"the_stablest_charge": false, "the_sign_from_its_crystal": true, "the_sign_from_the_free_atom": true}, "by_charge": {"0": {"mean_from_its_crystal_eV": {"r²SCAN": -1.64, "r²SCAN+rVV10": -1.68, "PBEsol": -0.86}, "mean_from_the_free_atom_eV": {"r²SCAN": -6.29, "r²SCAN+rVV10": -6.59, "PBEsol": -6.84, "HSE06": -5.52, "DD-PBE0": -5.11}, "r²SCAN_lowest_sites": {"cell 1": {"from_its_crystal_eV": -1.15, "film's_bonds_changed": {"broken": {"Ge–O": 1}}, "neighbours_Å": "O 1.96, O 2.10, O 2.17, O 2.18, O 2.40", "guest's_Bader_charge_e": 1.56, "cell's_moment_μB": 3.0, "guest's_Hirshfeld_moment_μB": 2.67, "highest_filled_level": {"over_the_film's_valence_edge_eV": 3.79, "share_on_the_guest": 0.79}}, "cell 2": {"from_its_crystal_eV": -2.14, "film's_bonds_changed": {"broken": {"Ge–O": 3}}, "neighbours_Å": "O 1.77, O 1.78, O 1.87, O 1.89, O 2.04", "guest's_Bader_charge_e": 2.21, "cell's_moment_μB": 1.0, "guest's_Hirshfeld_moment_μB": 0.92, "highest_filled_level": {"over_the_film's_valence_edge_eV": 2.26, "share_on_the_guest": 0.64}, "lowest_empty_level": {"over_the_film's_valence_edge_eV": 3.34, "share_on_the_guest": 0.72}}}}, "+1": {"mean_from_its_crystal_eV": {"r²SCAN": -2.71, "r²SCAN+rVV10": -2.74, "PBEsol": -1.9}, "mean_from_the_free_atom_eV": {"r²SCAN": -7.36, "r²SCAN+rVV10": -7.66, "PBEsol": -7.88, "HSE06": -7.08, "DD-PBE0": -7.06}, "r²SCAN_lowest_sites": {"cell 1": {"from_its_crystal_eV": -2.53, "charge_correction_in_that_eV": 0.32, "film's_bonds_changed": {"broken": {"Ge–O": 1}}, "neighbours_Å": "O 1.75, O 1.96, O 2.06, O 2.08, O 2.14", "guest's_Bader_charge_e": 1.92, "cell's_moment_μB": 2.0, "guest's_Hirshfeld_moment_μB": 1.85, "highest_filled_level": {"over_the_film's_valence_edge_eV": 1.64, "share_on_the_guest": 0.76}, "lowest_empty_level": {"over_the_film's_valence_edge_eV": 3.01, "share_on_the_guest": 0.74}}, "cell 2": {"from_its_crystal_eV": -2.88, "charge_correction_in_that_eV": 0.32, "film's_bonds_changed": {"broken": {"Ge–O": 1}}, "neighbours_Å": "O 1.82, O 1.99, O 2.08, O 2.13, O 2.18, O 2.19", "guest's_Bader_charge_e": 1.94, "cell's_moment_μB": 2.0, "guest's_Hirshfeld_moment_μB": 1.81, "highest_filled_level": {"over_the_film's_valence_edge_eV": 1.62, "share_on_the_guest": 0.71}, "lowest_empty_level": {"over_the_film's_valence_edge_eV": 3.11, "share_on_the_guest": 0.75}, "atoms_within_3.6_Å_of_the_guest_xyz": "O 0.61 -1.71 0.15; O 0.47 0.91 -1.70; O -0.24 1.98 0.57; O 1.96 0.78 0.29; O -1.14 -0.39 1.81; O -2.09 -0.43 -0.47; Ge 1.32 2.38 -0.54; Ge -2.42 -1.40 1.00; Ge -0.07 -3.02 1.11; Ge -3.01 1.10 -0.75; Ge -0.12 -0.92 3.17; O 1.40 -0.09 3.00; Ge -1.56 2.56 1.59; O -2.10 1.79 -2.04; Ge 1.21 0.37 -3.20; O -1.81 -3.00 0.76"}}}, "+2": {"mean_from_its_crystal_eV": {"r²SCAN": -2.52, "r²SCAN+rVV10": -2.6, "PBEsol": -2.31}, "mean_from_the_free_atom_eV": {"r²SCAN": -7.17, "r²SCAN+rVV10": -7.52, "PBEsol": -8.29, "HSE06": -6.77, "DD-PBE0": -6.46}, "r²SCAN_lowest_sites": {"cell 1": {"from_its_crystal_eV": -2.48, "charge_correction_in_that_eV": 1.15, "film's_bonds_changed": {"broken": {"Ge–O": 2}, "made": {"Ge–O": 1}}, "neighbours_Å": "O 1.72, O 1.74, O 1.91, O 2.02, O 2.17", "guest's_Bader_charge_e": 2.19, "cell's_moment_μB": 1.0, "guest's_Hirshfeld_moment_μB": 0.96, "highest_filled_level": {"over_the_film's_valence_edge_eV": 0.11, "share_on_the_guest": 0.65}, "lowest_empty_level": {"over_the_film's_valence_edge_eV": 1.7, "share_on_the_guest": 0.7}}, "cell 2": {"from_its_crystal_eV": -2.56, "charge_correction_in_that_eV": 1.11, "film's_bonds_changed": {"broken": {"Ge–O": 3}, "made": {"Ge–O": 1}}, "neighbours_Å": "O 1.75, O 1.76, O 1.79, O 2.05, O 2.08", "guest's_Bader_charge_e": 2.19, "cell's_moment_μB": 1.0, "guest's_Hirshfeld_moment_μB": 0.92, "highest_filled_level": {"over_the_film's_valence_edge_eV": 0.66, "share_on_the_guest": 0.69}, "lowest_empty_level": {"over_the_film's_valence_edge_eV": 1.86, "share_on_the_guest": 0.72}}}}, "+3": {"mean_from_its_crystal_eV": {"r²SCAN+rVV10": -1.67, "PBEsol": -1.35}, "mean_from_the_free_atom_eV": {"r²SCAN+rVV10": -6.58, "PBEsol": -7.32, "HSE06": -5.99, "DD-PBE0": -5.92}, "r²SCAN_lowest_sites": {"cell 1": {"charge_correction_in_that_eV": 2.4, "film's_bonds_changed": {"made": {"Ge–O": 2}}, "neighbours_Å": "O 1.98, O 2.03, O 2.06, O 2.06, O 2.08, O 2.18, O 2.48", "guest's_Bader_charge_e": 1.97, "cell's_moment_μB": 2.0, "guest's_Hirshfeld_moment_μB": 1.8, "highest_filled_level": {"over_the_film's_valence_edge_eV": -0.55, "share_on_the_guest": 0.75}, "lowest_empty_level": {"over_the_film's_valence_edge_eV": 1.56, "share_on_the_guest": 0.76}, "atoms_within_3.6_Å_of_the_guest_xyz": "O -0.47 1.58 1.10; O -1.39 -1.39 0.53; O 0.28 0.56 -1.96; O 1.00 -0.55 1.72; O 1.03 -1.65 -0.75; O -1.83 0.85 -0.84; O 2.40 0.60 -0.03; Ge 2.61 -0.84 -1.07; Ge -1.73 2.38 0.01; Ge -1.42 0.25 -2.57; Ge 2.48 0.50 1.77; Ge -1.89 -2.45 -0.89; O -1.83 -1.43 -2.28; Ge 0.75 -2.08 2.63; Ge -2.18 -1.52 2.19; Ge 0.87 -3.38 -0.25; Ge 0.22 2.37 2.57"}, "cell 2": {"from_its_crystal_eV": -1.8, "charge_correction_in_that_eV": 2.31, "film's_bonds_changed": {"broken": {"Ge–O": 4}, "made": {"Ge–O": 3}}, "neighbours_Å": "O 1.70, O 1.73, O 1.73, O 1.74, O 2.45", "guest's_Bader_charge_e": 2.33, "cell's_moment_μB": 0, "lowest_empty_level": {"over_the_film's_valence_edge_eV": 1.3, "share_on_the_guest": 0.67}, "atoms_within_3.6_Å_of_the_guest_xyz": "O 0.82 -1.41 -0.49; O 0.67 1.36 -0.83; O 0.39 0.02 1.69; O -1.68 -0.32 -0.33; O -1.28 1.93 0.81; Ge -2.64 1.16 -0.04; Ge 2.53 -1.86 -0.77; Ge 1.49 -1.11 2.71; Ge -0.49 2.52 2.21; Ge 0.79 3.10 -1.26; O 1.21 2.71 1.86"}}}}, "doubts": ["The cells are too small for a higher charge, which may be stabler.", "Some of these results are doubtful; see the notes after them."], "notes_on_the_results": {"doubts": ["At charge 0, the cells' sites rank quite differently in PBEsol and DD-PBE0 than in r²SCAN, so the mean there is probably too high, and its levels unsure.", "At charge +3, the cells' sites rank quite differently in PBEsol, HSE06 and DD-PBE0 than in r²SCAN, so the mean there is probably too high, and its levels unsure."]}, "run_times": ["the guest's starting places, by geometry alone, 2 runs: 11 to 14 s each on 4 vCPUs (AMD EPYC 9755).", "relaxations with a learned potential, and not DFT, 16 runs (109 atoms): 4 to 20 s each on one shared H100.", "relaxations at each charge, in r²SCAN at the searches' cutoff, in our DFT code, 2 runs (109 atoms): 228 to 238 s each on one H100.", "single points in r²SCAN, then r²SCAN+rVV10, then PBEsol, with the search for lower states, in our DFT code, 10 runs (108 to 109 atoms): 54 to 918 s each on 8 vCPUs (AMD EPYC, AMD EPYC 9755).", "single points in HSE06, then DD-PBE0, with the search for lower states, in our DFT code, 2 runs (108 atoms): 15 s each on one H200.", "single points in HSE06, then DD-PBE0, with the search for lower states, in our DFT code, 8 runs (109 atoms): 31 to 51 s each on one H100.", "relaxations of the film with the guest taken out, in r²SCAN at the searches' cutoff, in our DFT code, 2 runs (108 atoms): 540 to 1,057 s each on 4 vCPUs (AMD EPYC 9755).", "single points in r²SCAN, with the search for lower states, in our DFT code (108 atoms): 152 s on 8 vCPUs (AMD EPYC 9755).", "the free atom in r²SCAN, in our DFT code (1 atoms): 92 s on 8 vCPUs (AMD EPYC).", "the free atom in r²SCAN+rVV10, in our DFT code (1 atoms): 97 s on 8 vCPUs (AMD EPYC).", "the free atom in PBEsol, in our DFT code (1 atoms): 85 s on 8 vCPUs (AMD EPYC).", "the free atom in HSE06, in our DFT code (1 atoms): 114 s on 8 vCPUs (AMD EPYC).", "the free atom in DD-PBE0, in our DFT code (1 atoms): 472 s on 8 vCPUs (AMD EPYC 9755).", "the guest's own crystal, relaxed in r²SCAN, in our DFT code (1 atoms): 15 s on 8 vCPUs (AMD EPYC).", "the guest's own crystal, relaxed in r²SCAN+rVV10, in our DFT code (1 atoms): 14 s on 8 vCPUs (AMD EPYC).", "the guest's own crystal, relaxed in PBEsol, in our DFT code (1 atoms): 9 s on 8 vCPUs (AMD EPYC)."]}